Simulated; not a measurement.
{"formula": "LiAcNbN3", "space_group": "C2/c", "property": "spin–orbit splittings at the band edges", "method": {"name": "r²SCAN with spin–orbit coupling", "program": "dft", "known_error": "In our tests on 11 semiconductors with no atom heavier than tellurium, r²SCAN's split-off energies were typically 5% under the measured ones (in Carrier and Wei, arXiv:cond-mat/0403409), while its gaps are usually too narrow, and its spin splittings have had only one test against measurement (Sakano et al., arXiv:1205.3005)."}, "notes": ["The bands, and so the gap, were made self-consistent with spin–orbit coupling, with no atom moved.", "The crystal has an inversion, which with time reversal keeps every level twofold, so no band's spins are split.", "Coordinates of k are in the reciprocal axes of the conventional cell.", "The remaining notes are on the crystal's structure and ground state.", "The gap in r²SCAN is typically 20 to 30% too narrow, by our tests."], "values": {"r²SCAN_gap_without_the_coupling_eV": 1.29, "r²SCAN_gap_with_the_coupling_eV": 1.3, "valence_top_at": "Γ", "conduction_bottom_at": "zone-boundary point k = (0, 1, 0)", "valence_spin_splitting_meV": 0, "valence_spin_splitting_coefficient_α_eV_Å": 0, "conduction_spin_splitting_meV": 0, "conduction_spin_splitting_coefficient_α_eV_Å": 0}, "structure": {"cell": {"a": 5.565, "b": 11.015, "c": 5.58, "beta": 101.43}, "sites": [["Li", "4e", 0, 0.063, 0.25], ["Ac", "4e", 0, 0.7644, 0.25], ["Nb", "4e", 0, 0.4502, 0.25], ["N", "4e", 0, 0.2704, 0.25], ["N", "8f", 0.2294, 0.4504, 0.9877]], "relaxed_in": "r²SCAN", "starting_structure": "a calculated one from the Alexandria database"}, "ground_state": {"method": "r²SCAN", "program": "dft", "energy_above_hull_meV_per_atom": 9, "magnetic_order": "none"}, "notes_on_the_results": {"notes": ["Without the coupling, neither edge is a threefold level that lies clear of the other bands, so no split-off energy is given."]}, "run_times": {"this_property": ["r²SCAN+SOC single point with band energies (12 atoms, 60 k-points, with a search for the band edges over many further k-points): 2.8 min on 16 vCPUs (Intel Xeon)."]}}